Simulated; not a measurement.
{"formula": "Sr4SnS5", "space_group": "I4", "property": "large polarons", "method": {"name": "r²SCAN+rVV10, by Fröhlich's model and Feynman's solution of it, from the band masses, the Born charges and the vibrations at Γ, with the response to a field in r²SCAN", "program": "dft", "known_error": "In our tests on six simple semiconductors and halides, the electrons' coupling lay within 20% of the value that follows from measurements in five (listed by Devreese, arXiv:cond-mat/0004497) and was half of it in CuCl (whose measured phonon we took from memory), and holes, edges of d or f bands and compounds of Pb, Bi or Po weren't tested."}, "notes": ["Spin–orbit coupling is left out. Where an edge is made of the levels of Sn, other than s levels, it can change that carrier's mass severalfold, and the other values change with the mass.", "Masses are in electron masses, at the polar phonons' energy from each band edge, and α is the Fröhlich coupling. The model leaves out short-range forces, which can trap a carrier whatever its α.", "Here k is in the reciprocal vectors of the cell that is given.", "The remaining notes are on the crystal's structure and ground state.", "The gap in r²SCAN+rVV10 is typically 20 to 30% too narrow, by our tests."], "caution": "Some of these results are doubtful; see the notes after them.", "values": {"electron_frohlich_coupling": null, "electron_polaron_binding_meV": null, "electron_polaron_mass_m_e": null, "hole_frohlich_coupling": 3.81, "hole_polaron_binding_meV": 112, "hole_polaron_mass_m_e": null, "mean_longitudinal_polar_phonon_meV": 28}, "structure": {"cell": {"a": 9.461, "c": 6.015}, "sites": [["Sr", "8c", 0.1014, 0.2993, 0], ["Sn", "2a", 0, 0, 0.4887], ["S", "2a", 0, 0, 0.0578], ["S", "8c", 0.0999, 0.3, 0.4983]], "relaxed_in": "r²SCAN+rVV10", "starting_structure": "a calculated one from the Alexandria database"}, "ground_state": {"method": "r²SCAN+rVV10", "program": "dft", "energy_above_hull_meV_per_atom": 24, "magnetic_order": "none"}, "notes_on_the_results": {"notes": ["ε∞ is 5.42 and ε₀ is 20.4, and 1/ε∞ − 1/ε₀, as a mean over directions, is 0.134. The longitudinal polar modes that screen most lie between 10 and 36 meV. One mean stands for them only roughly.", "Electrons, at the zone-boundary point k = (1, 0, 0): the conductivity mass is 0.44, and α uses ⟨√m⟩² = 0.48. Summed over the polar modes, α is 2.06, and with a mean phonon of 28 meV the length √(ħ/2mω) is 16.8 Å. The polaron is bound by 59.8 meV, and its mass is 0.70. With the band's anisotropy, the coupling is taken to add to the polaron's mass as α = 2.35 would in a round band. By direction and band, the masses run from about 0.33 to 1.2 or more, so one mass stands for them only roughly. None of these numbers for the electrons counts as a value, since in r²SCAN+rVV10 another valley at the zone-boundary point k = (0.5, 0.5, 0), or a flat stretch of the band, lies within 0.05 eV of their edge, and the model leaves that out.", "Holes, at the zone-boundary point k = (0.5, 0.5, 0.5): the conductivity mass is 0.66, and α uses ⟨√m⟩² = 1.4. Summed over the polar modes, α is 3.81, and with a mean phonon of 28 meV the length √(ħ/2mω) is 9.8 Å. The polaron is bound by 112 meV, and its mass is 9.3. With the band's anisotropy, the coupling is taken to add to the polaron's mass as α = 6.97 would in a round band. By direction and band, the masses run from about 0.21 to 9.2 or more, so one mass stands for them only roughly. The polaron's mass counts as no value, since at so strong a coupling it rises steeply with any error in α, and the carrier may trap itself."]}, "run_times": {"this_property": ["r²SCAN+rVV10 finite-difference Γ-point phonons with their ground state (10 atoms, 48 k-points): 59 s on 16 vCPUs (Intel Xeon).", "r²SCAN DFPT permittivity and Born charges with their ground state (10 atoms, 48 k-points, 192-point k-mesh for the density and further k-points of its own for the field's response): 54 s on 16 vCPUs (AMD EPYC).", "r²SCAN+rVV10 single point with band energies, 4 runs (10 atoms, 32 k-points): from 17 s (bands at 15 k-points) to 31 s (bands at 49 k-points) on 4 vCPUs (Intel Xeon), summing to 83 s.", "r²SCAN+rVV10 single point with band energies (10 atoms, 32 k-points, bands at 98 k-points): 17 s on 16 vCPUs (Intel Xeon).", "Together these used 40 vCPU-minutes."]}}